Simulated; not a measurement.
{"formula": "Na4Hf2Ge3O12", "space_group": "R-3c", "property": "band gap under pressure", "method": {"name": "r²SCAN, from cells of slightly less and more volume with the shape and atoms relaxed, at 0 K", "program": "dft", "known_error": "In our tests of r²SCAN on nine mostly stiff crystals without moments, the gap's dE/d ln V was on average 1.0 eV from the measured one and its dE/dP 7 meV per GPa, though a soft crystal's error per GPa can be many times that."}, "notes": ["The slopes leave out spin–orbit coupling, which can change them.", "The remaining notes are on the crystal's structure and ground state.", "The gap in r²SCAN is typically 20 to 30% too narrow, by our tests."], "structure": {"cell": {"a": 9.455, "c": 22.271}, "sites": [["Na", "6b", 0, 0, 0], ["Na", "18e", 0.3788, 0, 0.25], ["Hf", "12c", 0, 0, 0.1435], ["Ge", "18e", 0.7054, 0, 0.25], ["O", "36f", 0.019, 0.1784, 0.4188], ["O", "36f", 0.0162, 0.1965, 0.6863]], "relaxed_in": "r²SCAN", "starting_structure": "a measured one from the Crystallography Open Database"}, "values": {"gap_slope_with_pressure_meV_per_GPa": 35.6, "gap_slope_with_log_volume_eV": -3.35, "least_direct_gap_slope_with_log_volume_eV": -3.35, "hydrostatic_bulk_modulus_GPa": 94.1}, "ground_state": {"method": "r²SCAN", "program": "dft", "energy_above_hull_meV_per_atom": 9, "band_gap_eV": 4.44, "band_gap_with_spin_orbit_eV": 4.44, "magnetic_order": "none"}, "notes_on_the_results": {"notes": ["With 2% less and more volume (steps of 0.02 in ln V), and the shape and atoms relaxed, the pressure changes by +1.97 and −1.80 GPa, which is a bulk modulus of 94.1 GPa. Each 1% of volume changes a by 0.20% and c by 0.60%.", "The r²SCAN gap changes by +65 meV when squeezed and by −69 meV when stretched, so dE/d ln V is −3.35 eV and dE/dP is 35.6 meV per GPa.", "The gap stays direct, so the least direct gap has nearly the same slope."]}, "run_times": {"this_property": ["r²SCAN relaxation in a fixed cell, 5 runs (42 atoms, 4×4×4 k-mesh): from 16 s to 68 s (both of those: 4 steps) on 16 vCPUs, summing to 2.9 min.", "r²SCAN single point with band energies, 3 runs (42 atoms, 16 k-points, bands at 24 k-points): 11 to 21 s each on 16 vCPUs, summing to 48 s.", "Together these used 59 vCPU-minutes."]}}